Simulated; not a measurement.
{"formula": "Sr2ZnIn4Ga3", "space_group": "P-4m2", "property": "plasma frequency and Fermi velocity", "method": {"name": "r²SCAN", "program": "The DFT code and BoltzTraP2 26.3.1", "known_error": "In our tests on 28 metals, its plasma frequencies missed the measured ones by 13% in the median and were mostly too high, most of all in the magnets Fe and FeSn, at 1.7 and 2.6 times the measured."}, "notes": ["BoltzTraP2 interpolated the bands from 3696 irreducible k-points. The sums over the Fermi surface are at 300 K, without spin–orbit coupling. The plasma frequency is Drude's, unscreened. All electrons are taken to have one mean free path λ, which isn't calculated. Correlations that make electrons heavier are left out."], "structure": {"cell": {"a": 4.622, "c": 11.526}, "sites": [["Sr", "2g", 0, 0.5, 0.2441], ["Zn", "1a", 0, 0, 0], ["In", "1c", 0.5, 0.5, 0.5], ["In", "1d", 0, 0, 0.5], ["In", "2g", 0, 0.5, 0.8702], ["Ga", "1b", 0.5, 0.5, 0], ["Ga", "2g", 0, 0.5, 0.6399]], "relaxed_in": "r²SCAN", "starting_structure": "a calculated one from the Alexandria database"}, "values": {"plasma_frequency_eV": 4.47, "rms_fermi_velocity_1e5_m_per_s": 8.74, "resistivity_times_mean_free_path_1e-16_ohm_m2": 23.2, "lowest_plasma_frequency_eV": 2.36, "highest_plasma_frequency_eV": 5.21, "resistivity_times_mean_free_path_along_best_axis_1e-16_ohm_m2": 17.7, "resistivity_times_mean_free_path_along_worst_axis_1e-16_ohm_m2": 61.1}, "ground_state": {"method": "r²SCAN", "program": "dft", "energy_above_hull_meV_per_atom": 35, "magnetic_order": "none"}, "notes_on_the_results": {"notes": ["The plasma frequency is 5.21 eV in the ab plane and 2.36 along c, with a root mean square of 4.47. On their own k-mesh, these sums have 0.25 states per eV and atom at the Fermi level.", "The resistivity times λ is 17.7 × 10⁻¹⁶ Ω m² in the ab plane and 61.1 along c, with a harmonic mean of 23.2."]}, "run_times": {"this_property": ["r²SCAN single point with band energies (10 atoms, 196 k-points, bands at 40 k-points): 30 s on 4 vCPUs (AMD EPYC).", "r²SCAN single point with band energies, 11 runs (10 atoms, 196 k-points): from 14 s (bands at 92 k-points) to 91 s (bands at 1,848 k-points) on 16 vCPUs, summing to 7.3 min.", "BoltzTraP2, band interpolation and Boltzmann transport, 5 runs (10 atoms): from 5 s (5 bands, 40 irreducible k-points) to 16 s (6 bands, 1,350 irreducible k-points) on 4 vCPUs (AMD EPYC), summing to 43 s.", "BoltzTraP2, band interpolation and Boltzmann transport (10 atoms, 6 bands, 3,696 irreducible k-points): 94 s on 32 vCPUs (AMD EPYC).", "Together these used 2.9 vCPU-hours."]}}